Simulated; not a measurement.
{"formula": "LiHgCdF6", "space_group": "P312", "property": "magnetic ground state among collinear orders", "method": {"name": "r²SCAN", "program": "dft", "known_error": "On oxides and halides that come out as metals without a U in our tests, it told rightly whether a magnet has a net moment or is an antiferromagnet in 25 of 44, and gave moments to 32 of 38 that have no magnetic order. Its competing phases and elements may have used any of our builds. Put on one zero, their energies agreed within 0.13 meV per atom in nine of ten, but about one magnetic run in fifty ended in another state."}, "notes": ["The moments are spins alone, and a site's is that within a sphere whose radius is about 0.4 of its atom's shortest bond.", "The values with spin–orbit coupling rest on a further run, with no atom moved and the spins started along c. All the others leave it out.", "Without a U, r²SCAN can turn an insulating oxide or halide with moments into a metal.", "r²SCAN can give a metal moments that are too large, or that the real one lacks, and can choose the wrong order."], "caution": "Some of these results are doubtful; see the notes after them.", "structure": {"cell": {"a": 5.402, "c": 4.763}, "sites": [["Li", "1a", 0, 0, 0], ["Hg", "1d", "1/3", "2/3", 0.5], ["Cd", "1e", "2/3", "1/3", 0], ["F", "6l", 0.0083, 0.3216, 0.2382]], "relaxed_in": "r²SCAN", "starting_structure": "a calculated one from the Alexandria database"}, "values": {"magnetic_order": "ferromagnetic", "kind_of_order_is_decided_in_this_method": false, "net_moment_μB_per_formula_unit": 1.0, "magnetisation_T": 0.097, "site_moments_μB": {"Hg": 0.29, "Cd": 0.05, "F": [0.16, 0.09]}, "spin_polarisation_at_fermi_level_percent": -100, "whole_band_gap_of_the_insulating_spin_eV": 3.63, "with_spin_orbit": {"sizes_of_spin_moments_μB": {"Hg": 0.29, "F": 0.11}, "net_spin_moment_μB_per_formula_unit": 0.97}, "without_it_on_the_same_k_points": {"sizes_of_spin_moments_μB": {"Hg": 0.29, "F": 0.11}, "net_spin_moment_μB_per_formula_unit": 1.0}, "list_of_orders": [{"order": "parallel spins", "energy_meV_per_magnetic_atom": 0}, {"order": "spins opposed in none of the Hg–Hg pairs at 4.74 Å and 1/3 at 5.41 Å", "energy_meV_per_magnetic_atom": 16.0}, {"order": "spins opposed in all of the Hg–Hg pairs at 4.74 Å and 2/3 at 5.41 Å", "energy_meV_per_magnetic_atom": 27}, {"order": "spins opposed in none of the Hg–Hg pairs at 4.74 Å and 2/3 at 5.41 Å", "energy_meV_per_magnetic_atom": 37}]}, "ground_state": {"method": "r²SCAN", "program": "dft", "energy_above_hull_meV_per_atom": 77}, "notes_on_the_results": {"notes": ["By their coarse meshes of k-points, the list's energies can be several meV off.", "The polarisation is averaged over about 0.1 eV, and is negative since it favours the minority spin.", "The magnetic order is undecided, since the lowest states are too close to rank with confidence. One of them has opposed spins and no net moment, and the values are for another.", "This is the lowest state found from eight collinear starts. The list's distances and energies, per Hg, are from rougher runs with fewer k-points, on the structure to which parallel spins first relaxed. With the two compared states relaxed and with the full k-points, the best other state (spins opposed in all of the pairs at 4.74 Å and 2/3 at 5.41 Å) lies 3.5 meV per Hg higher. The list leaves out further states, from +49 up.", "Parallel spins gain 17.4 meV per Hg on leaving the crystal's symmetry, under which the electrons share a degenerate level's orbitals equally. That comes from filling some of those orbitals rather than others, together with the distortion, and mostly from the filling if the atoms hardly move.", "A distortion to a lower symmetry strains the crystal by up to 1.4% and shifts atoms by up to 0.08 Å, which is averaged out in the structure that is given. Before that averaging, Hg has 6 F (2 at 2.10, 2 at 2.24 and 2 at 2.26 Å).", "It is a half-metal, with its gap in the majority spin."]}}